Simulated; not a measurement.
{"formula": "Mn2VO6", "space_group": "P4_2/mnm", "property": "orbital make-up of the electronic states", "method": {"name": "r²SCAN+U (U = 1.7 eV on Mn and 1 eV on V), with Löwdin's projections of the states", "program": "our DFT code", "known_error": "In our tests on eleven compounds of Cr to Ni, VASP's U, which acts on other orbitals than our DFT code's, gave the d states 1 to 9 points more of the valence edge, in one made the lowest empty state another band's, and moved the d states' centre up by up to 0.4 eV and the anion's p down by up to 0.6 in the five where those were compared, while another choice of orbitals often changes a share by 10 to 60% of itself."}, "notes": ["Our DFT code projects the states on free atoms' orbitals, made orthogonal by Löwdin's method, and our own script averages over energy, so counts and shares are approximate.", "A shell's centre is the mean energy of the middle 80% of its filled states, over all its element's atoms, and its marks are the means around their 10% and 90% points. Its count includes its share of the bonds, so a formally empty shell has one too.", "What a shell has below the lowest energy that is counted, as in the 2s bands of N, O and F, is left out, so its count can be short.", "Energies are from the valence-band top, and states are counted down to −12 eV. A shell may have gaps between its marks, so its centre is a mean and needn't be a level. Weight in a distant band can pull a mark far out, and the centre too.", "The U lowers the filled states of the shell that it acts on and raises the empty ones, so these figures depend on its size.", "The shares of the highest filled and the lowest empty state are means over any states that are degenerate with them. Those within 0.3 eV can differ, since a flatter band nearby can outweigh that state.", "The rest of the states lies in shells that aren't named, such as most elements' outer s, or in no orbital, as between the atoms. Most metals' empty p shells aren't projected on, so their neighbours' counts and shares take in part of that weight.", "The remaining notes are on the crystal's structure and ground state.", "In our tests on oxides, the gap in r²SCAN with a U missed measured ones by 0.5 eV on average, and was about as often too wide as too narrow.", "r²SCAN+U can choose the wrong magnetic order, or give one to a crystal that really has none."], "caution": "The crystal's structure or ground state is in some doubt; see the notes after the results.", "structure": {"cell": {"a": 4.432, "c": 8.703}, "sites": [["Mn", "4e", 0, 0, 0.3331], ["V", "2a", 0, 0, 0], ["O", "4f", 0.305, 0.305, 0], ["O", "8j", 0.3051, 0.3051, 0.3328]], "relaxed_in": "r²SCAN+U (U = 1.7 eV on Mn and 1 eV on V)", "starting_structure": "a calculated one from the Alexandria database"}, "values": {"filled_shells": {"Mn 3d": {"electrons_per_atom": 4.7, "centre_eV": -4.9, "lower_mark_eV": -6.9, "upper_mark_eV": -2.2}, "V 3d": {"electrons_per_atom": 2.9, "centre_eV": -3.59, "lower_mark_eV": -6.5, "upper_mark_eV": -0.3}, "O 2p": {"electrons_per_atom": 4.9, "centre_eV": -3.87, "lower_mark_eV": -6.5, "upper_mark_eV": -1.5}}, "shares_within_0.3_eV_of_the_valence_band_top_percent": {"V 3d": 63, "O 2p": 24, "Mn 3d": 9, "the rest": 3}, "shares_within_0.3_eV_of_the_conduction_band_bottom_percent": {"Mn 3d": 55, "O 2p": 25, "V 3d": 10, "the rest": 11}, "shares_of_the_highest_filled_state_percent": {"V 3d": 70, "O 2p": 23, "Mn 3d": 4, "the rest": 3}, "shares_of_the_lowest_empty_state_percent": {"V 3d": 41, "Mn 3d": 35, "O 2p": 14, "the rest": 10}, "other_spins_edge_below_the_valence_band_top_eV": 0.58, "other_spins_edge_above_the_conduction_band_bottom_eV": 1.25, "top_and_bottom_have_opposite_spins": false}, "ground_state": {"method": "r²SCAN+U", "program": "our DFT code", "energy_above_hull_meV_per_atom": 16, "magnetic_order": "ferromagnetic"}, "notes_on_the_results": {"notes": ["The remaining notes are on the crystal's structure and ground state.", "The gap depends on the magnetic order: on the k-points of the final runs in r²SCAN+U, an order with opposed spins at +15.6 meV per Mn or V atom has a gap about 0.4 eV wider than the given order's.", "The electrons with a U may settle in several states, and this is the lowest that a search found in this cell."]}, "run_times": {"this_property": ["Our DFT code, r²SCAN+U single point with density of states (18 atoms, 196 k-points, 1,183-point k-mesh for the density of states, spin-polarised): 33 s on 16 vCPUs (AMD EPYC)."]}}